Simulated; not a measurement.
{"formula": "Sc5MgZr4", "space_group": "P4/mmm", "property": "relaxed structure and formation energy", "method": {"name": "r²SCAN", "program": "dft", "known_error": "On alloys and other crystals with few anions or none in our tests, it missed measured formation enthalpies by 0.05 eV per atom and volumes by 1.5% on average. Its competing phases and elements may have used any of our builds. Put on one zero, their energies agreed within 0.13 meV per atom in nine of ten, but about one magnetic run in fifty ended in another state."}, "notes": ["A learned potential took the relaxation's first steps, and DFT finished it. No distortion of lower symmetry was looked for, except any that an order of spins or orbitals brings, so the crystal may be unstable against one.", "The hull is built from a list of measured and predicted phases of these elements, in the same method. Most of those were relaxed by a learned potential and then loosely by DFT, which in a few left the potential's cell as it was.", "In our tests the cohesive energies of 22 transition metals missed by 0.4 eV per atom on average, and a compound carries its elements' errors in proportion.", "The states at the Fermi level are averaged over about 0.1 eV.", "A label such as Sc1 counts that element's sites, in the structure's order.", "The formation energy is relative to hcp Sc (ferromagnetic in r²SCAN, unlike the real metal; the moments lower that metal by about 40 meV per Sc atom), hcp Mg and ω-Zr (lower in r²SCAN than its usual form).", "Our list of phases has no other structure of this formula, so none was compared."], "caution": "Some of these results are doubtful; see the notes after them.", "values": {"formation_energy_eV_per_atom": 0.022, "energy_above_hull_meV_per_atom": 41, "cohesive_energy_eV_per_atom": 4.44, "band_gap_eV": 0.0, "states_at_fermi_level_per_eV_per_atom": 1.06, "unenhanced_sommerfeld_coefficient_mJ_per_K2_per_mol_of_atoms": 2.51, "density_g_per_cm3": 4.28, "volume_Å3_per_atom": 23.8, "magnetic_order": "antiferromagnetic", "kind_of_order_is_decided_in_this_method": false, "net_moment_μB_per_formula_unit": 0.0, "dimensions_of_bonding": 3, "is_polar": false, "nearest_neighbours_Å": {"Sc–Zr": 3.15, "Mg–Mg": 3.23, "Sc–Sc": 3.23}, "neighbours": {"Sc1": "4 Sc at 3.23 Å and 8 Zr at 3.24 Å [cuboctahedron]", "Sc2": "8 Zr (4 at 3.21 and 4 at 3.29 Å) and 4 Sc at 3.23 Å [cuboctahedron]", "Sc3": "4 Zr at 3.15 Å, 4 Sc at 3.23 Å and 4 Mg at 3.25 Å [cuboctahedron]", "Mg": "4 Mg at 3.23 Å and 8 Sc at 3.25 Å [cuboctahedron]", "Zr1": "8 Sc (4 at 3.21 and 4 at 3.24 Å) and 4 Zr at 3.23 Å [cuboctahedron]", "Zr2": "8 Sc (4 at 3.15 and 4 at 3.29 Å) and 4 Zr at 3.23 Å [cuboctahedron]"}, "lowest_mixture_of_other_formulas": [{"formula": "Sc2MgZr", "space_group": "P4/mmm", "share_of_atoms": 0.4, "formation_energy_eV_per_atom": -0.032, "structure_is_from": "OQMD"}, {"formula": "ScZr8", "space_group": "P6/mmm", "share_of_atoms": 0.338, "formation_energy_eV_per_atom": -0.02, "structure_is_by_analogy": true}, {"formula": "Sc", "share_of_atoms": 0.263}], "energy_above_that_mixture_meV_per_atom": 41}, "structure": {"cell": {"a": 3.232, "c": 22.781}, "sites": [["Sc", "1a", 0, 0, 0], ["Sc", "2g", 0, 0, 0.1997], ["Sc", "2g", 0, 0, 0.3986], ["Mg", "1d", 0.5, 0.5, 0.5], ["Zr", "2h", 0.5, 0.5, 0.1007], ["Zr", "2h", 0.5, 0.5, 0.3036]], "relaxed_in": "r²SCAN", "before_relaxation": {"source": "a calculated one from the Alexandria database", "space_group": "P4/mmm", "cell": {"a": 3.215, "c": 22.756}, "sites": [["Sc", "1a", 0, 0, 0], ["Sc", "2g", 0, 0, 0.1991], ["Sc", "2g", 0, 0, 0.3975], ["Mg", "1d", 0.5, 0.5, 0.5], ["Zr", "2h", 0.5, 0.5, 0.1005], ["Zr", "2h", 0.5, 0.5, 0.3027]]}}, "notes_on_the_results": {"notes": ["The magnetic order is undecided, since the lowest states are too close to rank with confidence. DFT often gives a metal weak moments that the real one lacks, so this one's may not be real."]}, "run_times": {"relaxation_and_ground_state": ["The learned potential PET-MAD, first guess at the structure, which DFT may not use (10 atoms): 10 s on 4 vCPUs (AMD EPYC).", "r²SCAN single point, 8 runs: from 10 s (10 atoms, 128 k-points, light settings) to 42 s (10 atoms, 288 k-points, spin-polarised, light settings) on 4 vCPUs (AMD EPYC), summing to 4.1 min.", "r²SCAN single point, 7 runs (spin-polarised): from 11 s (20 atoms, 81 k-points, light settings) to 5.2 min (40 atoms, 72 k-points, light settings) on 16 vCPUs (AMD EPYC), summing to 8.1 min.", "r²SCAN relaxation (10 atoms, 162 k-points, spin-polarised, 5 steps): 36 s on 16 vCPUs (AMD EPYC).", "r²SCAN single point with band energies (20 atoms, 242 k-points, bands at 76 k-points, spin-polarised): 1.8 min on 16 vCPUs (AMD EPYC).", "Together these used 3.1 vCPU-hours."]}}